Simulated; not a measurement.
{"formula": "Ca4MgSi2N6", "space_group": "Fddd", "property": "point defect", "of": {"defect": "Li on Mg's site"}, "method": {"name": "HSE06 supercell at one k-point, with the atoms held where r²SCAN left them after a search in PBEsol, and corrected for its size", "program": "VASP 6.6.1, with our DFT code for the band gap and the permittivities, and pydefect 0.10.1 for the correction", "known_error": "Only two deep acceptors' levels were checked, which were 0.06 and 0.13 eV deeper than measured; it binds localised holes less deeply than our study in r²SCAN, by up to 2 eV in the widest gaps."}, "notes": ["Charges from +1 to −1 were calculated, in a supercell of 78 atoms whose images lie 9.6 Å apart. There, at one mean-value k-point, away from Γ, VASP relaxed seven defect structures with PBEsol, and then, with r²SCAN, the best at each charge that the defect held. A relaxation stops, often at its first step in the second functional, once it is predicted to gain under 4 meV more in the first or 8 meV in the second, and that gain is counted. One that runs out of steps may have up to 50 meV left. The size correction (after Kumagai and Oba) uses a static permittivity of 13 to 35 by axis.", "Only the nearest neighbours are listed, so longer bonds may be left out.", "The remaining notes are on the crystal's structure and ground state.", "The gap in r²SCAN is typically 20 to 30% too narrow, by our tests."], "caution": "Some of these results are doubtful; see the notes after them.", "structure": {"origin_choice": 2, "cell": {"a": 7.559, "b": 9.624, "c": 19.273}, "sites": [["Ca", "16g", 0.125, 0.125, 0.2876], ["Ca", "16g", 0.125, 0.125, 0.4729], ["Mg", "8a", 0.125, 0.125, 0.125], ["Si", "16e", 0.4682, 0.125, 0.125], ["N", "16f", 0.125, 0.4852, 0.125], ["N", "32h", 0.0884, 0.371, 0.4481]], "relaxed_in": "r²SCAN", "starting_structure": "a guess, made by putting other elements into another crystal's structure, and relaxing or resizing it with learned potentials"}, "values": {"host_band_gap_eV": 3.65, "stable_charges": [0, -1], "further_charges_may_be_stable": true, "transition_levels": [{"charges": "0/-1", "above_valence_band_eV": 0.43, "below_conduction_band_eV": 3.22}]}, "ground_state": {"method": "r²SCAN", "program": "our DFT code", "energy_above_hull_meV_per_atom": 0, "magnetic_order": "none"}, "notes_on_the_results": {"notes": ["VASP then ran HSE06 on three of the defect's structures and on the perfect cell, with the atoms held. Those are the states that were stable in r²SCAN or might become so, and the hybrid hasn't tested any other charge. The valence-band top is the perfect cell's highest level, moved by r²SCAN's step from its k-point to the true top, and the gap of 3.6 eV is HSE06's by our DFT code.", "As the Fermi level rises through the gap, the defect's charge goes from 0 to −1. (0/−1) lies 0.43 eV above the valence-band top and 3.22 eV below the conduction-band bottom. No positive state was found to be stable in the gap (but no starting structure put a second hole into the first one's distortion).", "Counting from the valence-band top, the study from r²SCAN's energies, in the same gap, has (0/−1) at 0.58 eV. That study's energy at a charge of 0 isn't plain r²SCAN's, whose self-interaction tends to spread a carrier. The trapped hole's energy is taken from its orbital, as calculated in the same structure without that carrier.", "At a charge of −1, it has 4 N at 2.21 Å and 2 Si at 2.56 Å, where Mg had 4 N at 2.14 Å and 2 Si at 2.59 Å. At a charge of 0, with one unpaired electron and 54% of the atoms' spin on four N, it has 4 N at 2.19 Å and 2 Si at 2.56 Å, where Mg had 4 N at 2.14 Å and 2 Si at 2.59 Å.", "With self-interaction taken out, the study in r²SCAN traps a hole 0.58 eV from the valence-band top, at a charge of 0. Methods can differ by half an eV or more on such a carrier, even on one structure.", "HSE06 often makes so wide a gap too narrow, by a few tenths of an eV or, in the widest, by over 2 eV, so levels may lie further from one edge or both than is given, and one just inside the true gap may be missed."]}, "run_times": {"this_property": ["Our DFT code, r²SCAN single point (26 atoms, 32 k-points): 11 s on 4 vCPUs (AMD EPYC).", "Our DFT code, HSE06 single point with band energies (26 atoms, 3×3×3 k-mesh, bands at 4 k-points): 97 s on 16 vCPUs (AMD EPYC).", "Our DFT code, r²SCAN single point with band energies (26 atoms, 63 k-points, bands at 4 k-points): 18 s on 4 vCPUs (AMD EPYC).", "Our DFT code, r²SCAN DFPT Γ-point phonons, permittivity and Born charges with their ground state (26 atoms, 32 k-points, further k-points of its own for the field's response): 43 s on 16 vCPUs (AMD EPYC).", "pydefect, finite-size charge corrections, 11 runs: 3 to 4 s each on 4 vCPUs (AMD EPYC), summing to 34 s.", "Its runs, timed or not, include those on the perfect crystal, and the semilocal search for the defect's structures."]}}